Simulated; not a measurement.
{"formula": "La3Ag8Al3", "space_group": "C2/m", "property": "electric field gradients and quadrupole couplings", "method": {"name": "r²SCAN", "program": "dft", "known_error": "In our tests on 74 crystals, 83 quadrupole couplings of various elements lay typically 10% from the measured ones, and within 25% four times in five, though small ones can be far off."}, "notes": ["The gradients are for atoms at rest. Vzz is the tensor's principal value of largest size. A coupling is the size of eQVzz/h, for the isotope's tabulated quadrupole moment Q (Stone, IAEA, INDC(NDS)-0833, 2021). A site's number counts its element's sites in the structure's order."], "caution": "Some of these results are doubtful; see the notes after them.", "structure": {"cell": {"a": 16.558, "b": 4.672, "c": 9.343, "beta": 123.47}, "sites": [["La", "2a", 0, 0, 0], ["La", "4i", 0.2977, 0, 0.2896], ["Ag", "4i", 0.1253, 0, 0.8376], ["Ag", "4i", 0.1375, 0, 0.4226], ["Ag", "4i", 0.3436, 0, 0.9725], ["Ag", "4i", 0.4944, 0, 0.6732], ["Al", "2c", 0, 0, 0.5], ["Al", "4i", 0.3351, 0, 0.6825]], "relaxed_in": "r²SCAN", "starting_structure": "a calculated one from the Alexandria database"}, "values": {"sites": {"La1": {"Vzz_1e21_V_per_m2": -5.45, "asymmetry": 0.14, "isotope": "139La", "quadrupole_coupling_size_MHz": 27.1, "highest_NQR_line_MHz": 5.8}, "La2": {"Vzz_1e21_V_per_m2": 2.42, "asymmetry": 0.46, "isotope": "139La", "quadrupole_coupling_size_MHz": 12.0, "highest_NQR_line_MHz": 2.52}, "Ag1": {"Vzz_1e21_V_per_m2": 10.8, "asymmetry": 0.04}, "Ag2": {"Vzz_1e21_V_per_m2": 5.42, "asymmetry": 0.83}, "Ag3": {"Vzz_1e21_V_per_m2": -8.66, "asymmetry": 0.77}, "Ag4": {"Vzz_1e21_V_per_m2": 3.44, "asymmetry": 0.04}, "Al1": {"Vzz_1e21_V_per_m2": -1.5, "asymmetry": 0.24, "Vzz_axis": "at 43° to its shortest bond (to Ag)", "isotope": "27Al", "quadrupole_coupling_size_MHz": 5.32, "highest_NQR_line_MHz": 1.58}, "Al2": {"Vzz_1e21_V_per_m2": 1.97, "asymmetry": 0.61, "Vzz_axis": "at 62° to its shortest bond (to Ag)", "isotope": "27Al", "quadrupole_coupling_size_MHz": 6.99, "highest_NQR_line_MHz": 1.97}}}, "ground_state": {"method": "r²SCAN", "program": "dft", "energy_above_hull_meV_per_atom": 30, "magnetic_order": "none"}, "notes_on_the_results": {"notes": ["By Löwdin's projections, Al1's p orbital along the axis of Vzz holds 0.98 electrons, and the two across it 0.90 each on average; Al2's p orbital along the axis of Vzz holds 0.79 electrons, and the two across it 0.91 each on average. These counts move charge from anions to cations, so they compare only between sites with like neighbours, and to about 0.03 electron. In our tests an imbalance of under 0.2 electron followed the gradient poorly.", "At La1, La2, Ag1, Ag2, Ag3 and Ag4, a coarser mesh of k-points may change the gradient by up to a quarter, or by 0.04 × 10²¹ V/m² where it is small.", "Where the asymmetry is near 1, Vzz's sign and axis say little."]}, "run_times": {"this_property": ["r²SCAN single point with electric field gradients, 2 runs (14 atoms): 15 s (288 k-points) and 25 s (675 k-points) on 16 vCPUs (AMD EPYC).", "r²SCAN single point (14 atoms, 288 k-points): 15 s on 16 vCPUs (AMD EPYC).", "Together these used 15 vCPU-minutes."]}}